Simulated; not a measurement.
{"series": "MoO2Cl2* → MoO2Cl* + Cl* on Mo₃Si(110)", "what_changes": "the layer that covers the face", "about": "These values are gathered from the members' own records, and the series may have further members that aren't given here. A pair of members is compared in the methods that have both. The methods disagree on it if two put it in opposite orders, each by more than any stated margin, and it's otherwise too close to tell if one is within that margin. Signs are counted likewise. A percentage is null where the mean size is within the margin. Agreement between methods doesn't show that they're right.", "quantities": [{"quantity": "the top above the free molecule, in eV", "methods_and_checks": ["Plane-wave PAW DFT. rev-vdW-DF2 made the structures and vibrations, from starts that learned potentials proposed, and r²SCAN+rVV10, optB88-vdW and RPBE are single points on those structures. optB88-vdW is close kin to rev-vdW-DF2, so their agreement shows little. RPBE has no dispersion, so it binds large fragments too weakly, to the slab and to each other. A star marks what is adsorbed. Energies are electronic, with no zero-point energy unless they say so. PET-MAD ran with D3 dispersion. A covered cell keeps its whole layer, and no barrier to getting through that is counted. Against 15 barriers of small molecules on Ru, Rh, Ir and NiAl, derived from measurements (three are those of functionals that match molecular beams, one of them RPBE), the mean absolute error was 0.41 eV (46% of the mean size) in rev-vdW-DF2, 0.50 (55%) in r²SCAN+rVV10, 0.35 (39%) in optB88-vdW and 0.16 (18%) in RPBE. On average rev-vdW-DF2 put the 7 from the gas 0.56 eV (77%) too low, the 5 splittings on the surface 0.29 eV (31%) too low and the 3 recombinations 0.28 eV (22%) too high. In rev-vdW-DF2, 29 differences between them of over 0.2 eV (0.87 on average) were 58% off, and 86% had the right sign. So rev-vdW-DF2 missed our pass mark (0.2 eV and 25%, with differences under 50% off and 85% right in sign). RPBE met it. Trends between faces are barely tested. No measured case had a halogen, a precursor or a large ligand, or was on Mo or a silicide. That check is of clean faces. Among spectators only two values were checked, water's binding among O on Ru and CO's barrier to burning among O on Rh (with 0.44 of a layer, against the measured 0.5), and the mean absolute error was 0.18 eV (20% of the mean size) in rev-vdW-DF2, 0.33 (37%) in r²SCAN+rVV10, 0.18 (21%) in optB88-vdW and 0.27 (30%) in RPBE. These are too few for a pass."], "members": [{"member": "none", "rev-vdW-DF2": -2.67, "r²SCAN+rVV10": -2.89, "optB88-vdW": -2.64, "RPBE": -0.98}, {"member": "N(CH3)2*, 5 in the cell, or 3.7 a nm²", "note": "Its own record lists doubts. ", "rev-vdW-DF2": -1.91, "r²SCAN+rVV10": -2.4, "optB88-vdW": -1.9, "RPBE": 1.13}, {"member": "I*, 8 in the cell, or 5.9 a nm²", "note": "Its own record lists doubts. ", "r²SCAN+rVV10": 0.29, "optB88-vdW": 0.42, "RPBE": 2.87}, {"member": "CH3*, 10 in the cell, or 7.4 a nm²", "note": "Its own record lists doubts. ", "rev-vdW-DF2": -0.48, "r²SCAN+rVV10": -0.8, "optB88-vdW": -0.53, "RPBE": 2.47}, {"member": "Cl*, 10 in the cell, or 7.4 a nm²", "note": "The saddle's mode hardly changes the reacting Mo–Cl distance, so it's mainly another motion, such as a turn, a slide or an approach to the slab. Its own record lists doubts. ", "rev-vdW-DF2": 0.55, "r²SCAN+rVV10": 0.4, "optB88-vdW": 0.59, "RPBE": 3.28}, {"member": "Si*, 12 in the cell, or 8.9 a nm²", "note": "On the lowest proposed path DFT found no saddle, and its start relaxed straight to the products. Its own record lists doubts.", "rev-vdW-DF2": -2.41, "r²SCAN+rVV10": -2.86, "optB88-vdW": -2.45, "RPBE": -0.87}, {"member": "O*, 16 in the cell, or 11.8 a nm²", "note": "Its own record lists doubts. ", "r²SCAN+rVV10": -1.36, "optB88-vdW": -0.86, "RPBE": 1.35}, {"member": "H*, 20 in the cell, or 14.8 a nm²", "note": "Its own record lists doubts. ", "rev-vdW-DF2": -1.86, "r²SCAN+rVV10": -2.42, "optB88-vdW": -1.75, "RPBE": -0.16}, {"member": "Mo*, 24 in the cell, or 17.7 a nm²", "note": "Its own record lists doubts.", "rev-vdW-DF2": -7.31, "r²SCAN+rVV10": -8.05, "optB88-vdW": -7.27, "RPBE": -5.58}, {"member": "Si*, 24 in the cell, or 17.7 a nm²", "note": "On the lowest proposed path DFT couldn't converge this step's saddle, so the barrier is only an estimate, which may be too high or too low. Its own record lists doubts. ", "rev-vdW-DF2": -2.57, "r²SCAN+rVV10": -2.99, "optB88-vdW": -2.61, "RPBE": -0.69}]}]}